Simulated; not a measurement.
{"title": "CH₃F breaking its C–F bond, on bare rutile GeO₂(110)", "sort": "an etchant's dissociation", "process": "chemical etching, by neutral molecules or atoms in a vacuum, with no ions, light or solvent", "equation": "the surface + CH₃F(g) → CH₃ (on 1 O) + F (on 1 Ge)", "notation": "A star marks an atom that is bound to the rest of the solid, a dot a dangling bond, and (g) one molecule or atom in the gas.", "surface": "bare rutile GeO₂(110).", "molecules": ["CH₃F, fluoromethane"], "series": [{"series": "A molecule breaks one of its bonds on a bare surface (the surface: bare rutile GeO₂(110))", "what_changes": "the etchant", "here": "CH₃F"}, {"series": "A molecule breaks one of its bonds on a bare surface (the etchant: CH₃F)", "what_changes": "the surface and its site", "here": "bare rutile GeO₂(110)"}], "method": {"slab": "The slab was cut from the bulk crystal, with 4 trilayers, of which the lowest 2 are held. Its back is bare and relaxed. For this record DFT relaxed all but the 72 held atoms of the slab's 144 (Ge₄₈O₉₆), in a periodic cell of 10.62 by 10.62 Å at 72° (1.07 nm²) that is 27.5 Å high. The cell's sides and the held atoms' places were set beforehand, with our DFT code, another plane-wave PAW code.", "dft": "Plane-wave PAW DFT in VASP 6.6.1, with a cutoff of 500 eV, the Γ point alone, Gaussian smearing of 0.01 eV and a dipole correction. Each gas is one molecule in a box, at the same cutoff. The PAW datasets are VASP's C_GW_new, F_GW_new, Ge_d, H_GW and O_GW_new, whose projectors are applied in real space on slabs. Structures were converged on r²SCAN+rVV10's own forces, to 0.03 eV/Å unless a doubt says otherwise, by our optimiser, in which a learned potential only chooses the next point. Each energy is then a single point from a fresh start, with its total moment held at a whole number. Where a closed shell on a slab had orbitals that polarise easily, or a narrow gap, a start with opposed moments was tried too, and a triplet if that won, if the gap was narrow or, in r²SCAN+rVV10, if one atom had filled and empty levels close together. A molecule with a small gap was tried at other total moments. Other methods began from r²SCAN+rVV10's moments, and on a slab kept an open shell's total. The lowest state is given, and that search can miss a lower one. The values in HSE06-D3(BJ), rev-vdW-DF2 and RPBE are such single points on r²SCAN+rVV10's structures, and not those methods' own minima or saddles. RPBE has no dispersion term, so can put a state that dispersion binds, as it does a large adsorbed molecule, far too high. Short launches in RPBE start each run, seed its spins, and print the charges of r²SCAN+rVV10's orbitals, which they then hold still. Their energies and forces, of which VASP can warn, aren't used. HSE06's exact exchange is on VASP's coarser grid (PRECFOCK = Fast), which by an estimate puts about 1% of such cases off by 0.02 to 0.05 eV, or over 10% of a small value.", "search": "Paths were searched with the potential PET-MAD (PET-MAD-S 1.6, learned from r²SCAN without spin), with D3(BJ) added. From 1 choice of reacting atoms it relaxed 98 poses with the bonds half made, tried to climb from 5 of them to saddles, and drove the bonds from 10 other starts, and found 15 paths, repeats included. 3 of the lowest paths were then tried in DFT. The record gives one that runs downhill from the gas if there is one, and otherwise the lowest, preferring those without side reactions. Each saddle has a negative curvature in DFT, and was followed down on both sides. A lower path, or another reaction altogether, may exist. Any barrier between the gas and the path's start wasn't searched for in DFT. Beside those counts, a second search from 23 new starts, with another learned potential, offered DFT two further paths. The lowest product was sought from poses of the whole gas, and then by 206 relaxations in another learned potential, with the fragments set down at random sites or as in like cases' products. DFT relaxed 2 of the forms that those searches gave. The times that are listed leave out those searches' runs on the potentials.", "zero_point_terms": "They are harmonic, from the vibrations of 14 atoms at and around the reacting bonds, with all the others held. DFT's are from central differences of 0.03 Å, which soften the turning of an X–H, so that a free H₂'s or HF's reads up to about 200i cm⁻¹. "}, "known_errors": ["This sort of step hasn't been checked against measurements. Where 17 saddles from the same search were set against experiments, mostly for small molecules on silicon and metals, r²SCAN+rVV10's energy from the gas was off by 0.38 eV on average (70% of their mean size), and too low in 16. These checks, and any counts of repeated searches, are from calculations in our DFT code, another code. The quickest 26 of 28 steps that were searched afresh in both codes had the same sort of outcome, though in one a search found only a part of the path. Their r²SCAN+rVV10 barriers and other energies differed by a mean 0.018 eV (under 2%), and by at most 0.05 eV but for two reaction energies (0.13 and 0.28 eV), whose searches probably found different products. The other 2 weren't compared.", "In a random 44 steps with a whole barrier, a harder search from another seed moved that by a mean 0.04 eV (3%), and lowered no highest saddle by over 0.05 eV, but in two it found only a barrier 0.3 or 0.5 eV (5 or 48%) higher. Of eight with a partial or stray path, it lowered one by 1.05 eV (75% of those barriers' mean). Of 11 with no barrier, it gave a saddle in one. ", "Energies are electronic ones, extrapolated to no smearing, with no zero-point, thermal or entropy terms and no spin–orbit coupling. They hold for this slab and coverage, and the slab's size wasn't varied for this case.", "The usual search tries only some starts, at nearby pairs of sites, so for a dissociation it can miss a much easier route, such as an attack from another side or by a farther atom."], "doubts": ["Binding on this face changes with the number of layers. On the bare slab, split water is bound about 0.1 eV (7%) more weakly than with five or six."], "reacting_bonds": {"mechanism_searched": "One C–F bond parts. The halves were drawn towards open atoms of the surface, but are free to end anywhere, or to part further.", "site_and_mechanism": "with F drawn to Ge and C to O", "bonds_to_break": ["F149–C145"], "pairs_that_the_search_drew_together": ["Ge115–F149", "O139–C145"]}, "outcome": "One saddle was found on the path.", "values": [{"quantity": "barrier", "definition": "The energy of the saddle less that of the adsorbed complex. The path itself starts 0.05 eV above the latter, and no barrier between those two was calculated.", "eV": {"r²SCAN+rVV10": 1.52, "HSE06-D3(BJ)": 1.71, "rev-vdW-DF2": 1.45, "RPBE": 1.52}, "agreement": "The slab's 3 methods with dispersion span 0.26 eV, or 17% of r²SCAN+rVV10's value.", "zero_point_term_to_add_eV": {"r²SCAN+rVV10": -0.08}}, {"quantity": "saddle's energy from the gas", "definition": "The energy of the saddle less that of the reactants apart. It's negative where the saddle lies below the gas's level.", "eV": {"r²SCAN+rVV10": 0.66, "HSE06-D3(BJ)": 1.01, "rev-vdW-DF2": 0.79, "RPBE": 1.53}, "agreement": "The slab's 3 methods with dispersion agree on the sign, and span 0.35 eV, or 53% of r²SCAN+rVV10's value. RPBE, without dispersion, has the same sign as r²SCAN+rVV10.", "zero_point_term_to_add_eV": {"r²SCAN+rVV10": -0.02}}, {"quantity": "reverse barrier", "definition": "The energy of the saddle less that of the path's end.", "eV": {"r²SCAN+rVV10": 2.69, "HSE06-D3(BJ)": 2.92, "rev-vdW-DF2": 2.52, "RPBE": 2.48}, "agreement": "The slab's 3 methods with dispersion span 0.40 eV, or 15% of r²SCAN+rVV10's value.", "zero_point_term_to_add_eV": {"r²SCAN+rVV10": -0.1}}, {"quantity": "adsorption energy", "definition": "The energy of the adsorbed complex less that of the reactants apart. It's negative where the gas binds, before it reacts. Only places near the reacting sites were searched.", "eV": {"r²SCAN+rVV10": -0.86, "HSE06-D3(BJ)": -0.7, "rev-vdW-DF2": -0.66, "RPBE": 0.0}, "agreement": "The slab's 3 methods with dispersion agree on the sign, and span 0.20 eV, or 23% of r²SCAN+rVV10's value.", "zero_point_term_to_add_eV": {"r²SCAN+rVV10": 0.06}}, {"quantity": "reaction energy", "definition": "The energy of the path's end less that of the reactants apart. It's negative where the step releases energy. The product is the minimum in which this path ends, and may not be the lowest.", "eV": {"r²SCAN+rVV10": -2.03, "HSE06-D3(BJ)": -1.91, "rev-vdW-DF2": -1.73, "RPBE": -0.95}, "agreement": "The slab's 3 methods with dispersion agree on the sign, and span 0.30 eV, or 15% of r²SCAN+rVV10's value. RPBE, without dispersion, has the same sign as r²SCAN+rVV10.", "zero_point_term_to_add_eV": {"r²SCAN+rVV10": 0.07}}], "rate_constants": {"about": "log₁₀ of rates in s⁻¹ over one saddle at one site, by harmonic transition-state theory. Each takes its method's energies, and r²SCAN+rVV10's quantum vibrations of the atoms that the zero-point terms cover, with those under 50 cm⁻¹ raised to that. The spread is that of the methods with dispersion. It isn't the whole error, since tunnelling, other paths, anharmonic motion and the other atoms' entropy are left out. None is given where a barrier is too low for the theory, or from a molecule that the method binds by under 3kT. They haven't been checked against measurements, and aren't rates of growth or etching.", "tables": [{"of": "From the gas over the saddle. It's for a free site and an ideal gas at 1 Torr, and holds while adsorbed molecules mostly desorb again. None is given where they would mostly fill the site.", "rates": [{"celsius": 25, "log10_per_second": {"r²SCAN+rVV10": null, "HSE06-D3(BJ)": null, "rev-vdW-DF2": -11.4, "RPBE": -23.9}}, {"celsius": 250, "log10_per_second": {"r²SCAN+rVV10": -4.3, "HSE06-D3(BJ)": -7.7, "rev-vdW-DF2": -5.6, "RPBE": -12.7}, "spread_in_decades": 3.4}, {"celsius": 600, "log10_per_second": {"r²SCAN+rVV10": -1.5, "HSE06-D3(BJ)": -3.5, "rev-vdW-DF2": -2.2, "RPBE": -6.5}, "spread_in_decades": 2.0}]}, {"of": "From the adsorbed complex over the saddle. The molecule can desorb instead, so this doesn't rank gases by how readily they react.", "rates": [{"celsius": 25, "log10_per_second": {"r²SCAN+rVV10": -12.0, "HSE06-D3(BJ)": -15.2, "rev-vdW-DF2": -10.9, "RPBE": null}, "spread_in_decades": 4.3}, {"celsius": 250, "log10_per_second": {"r²SCAN+rVV10": -1.4, "HSE06-D3(BJ)": -3.3, "rev-vdW-DF2": -0.8, "RPBE": null}, "spread_in_decades": 2.5}, {"celsius": 600, "log10_per_second": {"r²SCAN+rVV10": 4.3, "HSE06-D3(BJ)": 3.2, "rev-vdW-DF2": 4.7, "RPBE": null}, "spread_in_decades": 1.5}]}, {"of": "Backwards from the path's end over the saddle.", "rates": [{"celsius": 25, "log10_per_second": {"r²SCAN+rVV10": -31.3, "HSE06-D3(BJ)": -35.2, "rev-vdW-DF2": -28.4, "RPBE": -27.7}, "spread_in_decades": 6.8}, {"celsius": 250, "log10_per_second": {"r²SCAN+rVV10": -12.3, "HSE06-D3(BJ)": -14.5, "rev-vdW-DF2": -10.6, "RPBE": -10.2}, "spread_in_decades": 3.9}, {"celsius": 600, "log10_per_second": {"r²SCAN+rVV10": -2.1, "HSE06-D3(BJ)": -3.4, "rev-vdW-DF2": -1.1, "RPBE": -0.8}, "spread_in_decades": 2.3}]}]}, "notes": ["A separate search over sites and conformers found no product of this equation alone that lies more than 0.05 eV below this path's."], "states": {"about": "All of these are r²SCAN+rVV10's, unless a key names another method. An atom's number is its place in the cell, and a bonded neighbour is any atom within about 1.3 times the sum of the covalent radii, which at a saddle can be a mere contact. Energies count from the surface before the step, with any arriving gas far away. An imaginary wavenumber is from DFT's curvature along a direction that the optimiser's model gave, so its size is roughly a lower limit. Stiff vibrations are the harmonic ones above 1300 cm⁻¹, of the atoms around the reacting bonds alone. A slab's gap and edges are those of the whole thin slab at its k-points, surface states and underside included, so they aren't the material's own. Where a molecule has no bound empty level, its LUMO is a state of its box. The dipole is the whole cell's, and is positive where its positive end is on top. Bader's charges are from VASP's smooth valence density, in basins that critic2 found, and in tests lay up to 0.23 e from those of our DFT code (about 6% of Si's, and 10% of H's). ", "in_order": [{"state": "the surface before the step", "is": "a minimum", "bonded_neighbours_Å": {"Ge115": "O103 1.80, O132 1.87, O127 1.87, O138 1.87, O133 1.87", "O139": "Ge121 1.79, Ge126 1.79"}, "bader_charges_e": {"Ge115": 2.5, "O139": -1.21}, "gap_eV": {"r²SCAN+rVV10": 2.26, "HSE06-D3(BJ)": 3.49}, "band_edges_from_the_vacuum_eV": {"r²SCAN+rVV10": {"highest_filled": -8.28, "lowest_empty": -6.02}, "HSE06-D3(BJ)": {"highest_filled": -9.17, "lowest_empty": -5.68}}, "dipole_e_Å": -0.01}, {"state": "the arriving gas", "is": "a molecule of CH₃F", "lengths_Å": {"F149–C145": 1.39}, "stiff_vibrations_per_cm": [1467, 1481, 1483, 3018, 3108, 3110], "bonded_neighbours_Å": {"C145": "H148 1.09, H146 1.09, H147 1.09, F149 1.39", "F149": "C145 1.39"}, "bader_charges_e": {"C145": 0.56, "F149": -0.67}, "homo_lumo_gap_eV": {"r²SCAN+rVV10": 8.3, "HSE06-D3(BJ)": 9.04}}, {"state": "the adsorbed complex", "is": "a minimum off the path, the lowest that was found with the gas whole, which may lie at another site", "energy_eV": -0.86, "lengths_Å": {"F149–C145": 1.44, "F149–Ge115": 2.13, "C145–Ge115": 3.2}, "stiff_vibrations_per_cm": [1452, 1476, 1477, 3049, 3166, 3184], "bonded_neighbours_Å": {"Ge115": "O103 1.85, O138 1.87, O132 1.87, O127 1.87, O133 1.87, F149 2.13", "C145": "H146 1.09, H147 1.09, H148 1.09, F149 1.44", "F149": "C145 1.44, Ge115 2.13"}, "bader_charges_e": {"Ge115": 2.55, "C145": 0.37, "F149": -0.67, "sum over the atoms from the gas": 0.04}, "gap_eV": {"r²SCAN+rVV10": 2.29, "HSE06-D3(BJ)": 3.52}, "dipole_e_Å": 0.48}, {"state": "the path's start", "is": "a minimum", "energy_eV": -0.81, "lengths_Å": {"F149–C145": 1.45, "Ge115–F149": 2.15, "O139–C145": 3.03}}, {"state": "the saddle", "is": "a saddle", "energy_eV": 0.66, "lengths_Å": {"F149–C145": 2.13, "Ge115–F149": 1.84, "O139–C145": 2.28}, "imaginary_wavenumber_per_cm": 476, "stiff_vibrations_per_cm": [1408, 1429, 3083, 3270, 3312], "bonded_neighbours_Å": {"Ge115": "F149 1.84, O133 1.89, O138 1.89, O127 1.89, O132 1.89, O103 1.94", "O139": "Ge126 1.84, Ge121 1.84", "C145": "H146 1.08, H147 1.08, H148 1.09", "F149": "Ge115 1.84"}, "bader_charges_e": {"Ge115": 2.59, "O139": -1.18, "C145": 0.01, "F149": -0.69, "sum over the atoms from the gas": -0.02}, "gap_eV": {"r²SCAN+rVV10": 2.0, "HSE06-D3(BJ)": 3.21}, "dipole_e_Å": 0.78}, {"state": "the path's end", "is": "a minimum", "energy_eV": -2.03, "lengths_Å": {"F149–C145": 3.06, "Ge115–F149": 1.75, "O139–C145": 1.45}, "stiff_vibrations_per_cm": [1456, 1469, 1495, 3048, 3146, 3160], "bonded_neighbours_Å": {"Ge115": "F149 1.75, O132 1.89, O127 1.89, O138 1.91, O133 1.91, O103 1.99", "O139": "C145 1.45, Ge121 1.90, Ge126 1.91", "C145": "H146 1.09, H148 1.09, H147 1.09, O139 1.45", "F149": "Ge115 1.75"}, "bader_charges_e": {"Ge115": 2.6, "O139": -1.23, "C145": 0.38, "F149": -0.73, "sum over the atoms from the gas": -0.08}, "gap_eV": {"r²SCAN+rVV10": 2.31, "HSE06-D3(BJ)": 3.55}, "dipole_e_Å": 0.27}]}, "structures": {"about": "Positions in Å of the reacting groups and the atoms that hold them, with the vacuum along +z. The minima and saddles are r²SCAN+rVV10's. The slab is periodic in its plane, so two bonded atoms may be printed a cell apart.", "the path's start": "O103 8.79 2.52 14.71; Ge115 8.80 2.52 16.56; Ge121 11.78 0.85 16.85; Ge126 9.45 -0.84 16.84; O127 9.29 4.32 16.74; O132 6.93 2.61 16.74; O133 10.66 2.43 16.73; O138 8.29 0.73 16.74; O139 10.60 0.02 17.93; C145 8.70 1.57 19.71; H146 8.18 2.04 20.54; H147 9.71 1.25 19.94; H148 8.13 0.75 19.27; F149 8.82 2.60 18.71", "the saddle": "O103 8.79 2.53 14.74; Ge115 8.82 2.48 16.68; Ge121 11.79 0.87 16.81; Ge126 9.43 -0.85 16.78; O127 9.32 4.30 16.76; O132 6.94 2.58 16.76; O133 10.71 2.42 16.62; O138 8.29 0.67 16.63; O139 10.56 0.06 17.91; C145 9.52 0.75 19.82; H146 9.02 1.57 20.30; H147 10.59 0.63 19.98; H148 8.95 -0.12 19.52; F149 8.96 2.31 18.50", "the path's end": "O103 8.79 2.52 14.75; Ge115 8.79 2.52 16.74; Ge121 11.83 0.91 16.74; Ge126 9.38 -0.86 16.74; O127 9.32 4.34 16.70; O132 6.91 2.59 16.70; O133 10.70 2.42 16.67; O138 8.29 0.68 16.67; O139 10.60 0.03 17.90; C145 10.57 0.09 19.35; H146 10.18 1.07 19.64; H147 11.58 -0.05 19.71; H148 9.91 -0.70 19.69; F149 8.83 2.47 18.49"}, "run_times": ["search for the step's paths with the learned potential PET-MAD and D3(BJ) (149 atoms): 1,383 s on 16 vCPUs (AMD EPYC).", "starts for a second search with the learned potential PET-MAD and D3(BJ) (149 atoms): 444 s on 8 vCPUs (AMD EPYC).", "searches for saddles and their ends with a learned potential, and not DFT (149 atoms): 22 s on one shared H100.", "single points on a second search's paths with the learned potential PET-MAD and D3(BJ) (149 atoms): 136 s on 4 vCPUs (AMD EPYC).", "r²SCAN+rVV10 relaxation in VASP, with the learned potential PET-MAD choosing the steps, 5 runs (144 to 149 atoms): 562 to 2,133 s each on 32 vCPUs (AMD EPYC).", "r²SCAN+rVV10 single point in VASP, after a rough start in RPBE, 8 runs (144 to 149 atoms): 552 to 790 s each on 32 vCPUs (AMD EPYC, Intel Xeon).", "r²SCAN+rVV10 relaxation of a molecule in VASP, with the learned potential PET-MAD choosing the steps (5 atoms): 391 s on 8 vCPUs (AMD EPYC).", "r²SCAN+rVV10 single point of a molecule in VASP, after a rough start in RPBE (5 atoms): 122 s on 8 vCPUs (AMD EPYC).", "r²SCAN+rVV10 search for saddles and their ends in VASP, with the learned potential PET-MAD choosing the steps (149 atoms): 10,002 s on 32 vCPUs (Intel Xeon).", "rev-vdW-DF2 single point of a molecule in VASP, after a rough start in RPBE (5 atoms): 35 s on 8 vCPUs (AMD EPYC).", "RPBE single point of a molecule in VASP, after a rough start in RPBE (5 atoms): 16 s on 8 vCPUs (AMD EPYC).", "HSE06-D3(BJ) single point of a molecule in VASP, after a rough start in RPBE (5 atoms): 29 s on 8 vCPUs (AMD EPYC).", "rev-vdW-DF2 single point in VASP, after a rough start in RPBE, 4 runs (144 to 149 atoms): 539 to 2,209 s each on 16 vCPUs (AMD EPYC, Intel Xeon).", "RPBE single point in VASP, after a rough start in RPBE, 4 runs (144 to 149 atoms): 428 to 1,227 s each on 16 vCPUs (AMD EPYC, Intel Xeon).", "HSE06-D3(BJ) single point in VASP, after a rough start in RPBE, 4 runs (144 to 149 atoms): 960 to 1,445 s each on 32 vCPUs (AMD EPYC).", "r²SCAN+rVV10 force constants by finite differences in VASP, 4 runs (144 to 149 atoms): 13,425 to 26,421 s each on 32 vCPUs (AMD EPYC, Intel Xeon).", "r²SCAN+rVV10 force constants by finite differences in VASP (5 atoms): 581 s on 8 vCPUs (AMD EPYC)."]}